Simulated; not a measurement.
{"formula": "Ba2CuSnS5", "space_group": "Cmc2_1", "property": "relaxed structure and formation energy", "method": {"name": "r²SCAN+rVV10", "program": "dft", "known_error": "On compounds with a large volume per atom in our tests, it missed measured formation enthalpies by 0.06 eV per atom and volumes by 1.7% on average. Its competing phases and elements may have used any of our builds. Put on one zero, their energies agreed within 0.13 meV per atom in nine of ten, but about one magnetic run in fifty ended in another state."}, "notes": ["A learned potential took the relaxation's first steps, and DFT finished it. No distortion of lower symmetry was looked for, except any that an order of spins or orbitals brings, so the crystal may be unstable against one.", "The values with spin–orbit coupling rest on a further run, with no atom moved and the spins started along c. All the others leave it out.", "The hull is built from a list of measured and predicted phases of these elements, in the same method. Most of those were relaxed by a learned potential and then loosely by DFT, which in a few left the potential's cell as it was.", "In our tests the cohesive energies of 22 transition metals missed by 0.4 eV per atom on average, and a compound carries its elements' errors in proportion.", "The states at the Fermi level are averaged over about 0.1 eV.", "A label such as Ba1 counts that element's sites, in the structure's order.", "The formation energy is relative to bcc Ba, fcc Cu, grey Sn and orthorhombic S₈.", "Our list of phases has no other structure of this formula, so none was compared."], "caution": "Some of these results are doubtful; see the notes after them.", "values": {"formation_energy_eV_per_atom": -1.306, "energy_above_hull_meV_per_atom": 86, "cohesive_energy_eV_per_atom": 4.35, "band_gap_eV": 0.0, "states_at_fermi_level_per_eV_per_atom": 0.31, "unenhanced_sommerfeld_coefficient_mJ_per_K2_per_mol_of_atoms": 0.72, "density_g_per_cm3": 4.55, "volume_Å3_per_atom": 25.04, "magnetic_order": "antiferromagnetic", "kind_of_order_is_decided_in_this_method": true, "net_moment_μB_per_formula_unit": 0.0, "formation_energy_with_spin_orbit_eV_per_atom": -1.305, "band_gap_with_spin_orbit_eV": 0.0, "states_at_fermi_level_with_spin_orbit_per_eV_per_atom": 0.31, "dimensions_of_bonding": 3, "is_polar": true, "nearest_neighbours_Å": {"Cu–S": 2.23, "Sn–S": 2.47, "Ba–S": 3.06}, "neighbours": {"Ba1": "7 S at 3.07 to 3.31 Å [1 more S at 3.96 Å]", "Ba2": "8 S (7 at 3.06 to 3.32 and 1 at 3.89 Å) [1 more S at 4.31 Å]", "Cu": "4 S (1 at 2.23, 2 at 2.26 and 1 at 2.47 Å) [CuS₄, with angles of 94, 108, 115 and 124°]", "Sn": "6 S at 2.47 to 2.68 Å [SnS₆ octahedron, angles 82 to 99°]", "S1": "2 Cu at 2.26 Å (124° apart), 1 Sn at 2.57 Å and 2 Ba at 3.89 and 3.96 Å", "S2": "2 Sn at 2.64 Å (99° apart) and 3 Ba (1 at 3.18 and 2 at 3.19 Å)", "S3": "1 Cu at 2.47 Å, 2 Sn at 2.68 Å and 3 Ba (2 at 3.31 and 1 at 3.32 Å)", "S4": "1 Sn at 2.47 Å and 4 Ba at 3.17 Å", "S5": "1 Cu at 2.23 Å and 4 Ba (2 at 3.06 and 2 at 3.07 Å)"}, "shortest_distances_of_other_pairs_Å": {"Cu–Sn": 3.53, "Ba–Cu": 3.58, "Ba–Sn": 3.98}, "lowest_mixture_of_other_formulas": [{"formula": "Ba2SnS4", "space_group": "P2_1/c", "share_of_atoms": 0.778, "formation_energy_eV_per_atom": -1.707, "structure_is_from": "the Materials Project"}, {"formula": "CuS", "space_group": "R-3m", "share_of_atoms": 0.222, "formation_energy_eV_per_atom": -0.291, "structure_is_from": "our own calculations"}], "energy_above_that_mixture_meV_per_atom": 86}, "structure": {"cell": {"a": 4.007, "b": 18.145, "c": 12.4}, "sites": [["Ba", "4a", 0, 0.1166, 0], ["Ba", "4a", 0, 0.1254, 0.3849], ["Cu", "4a", 0, 0.4352, 0.2726], ["Sn", "4a", 0, 0.2116, 0.6799], ["S", "4a", 0, 0.0701, 0.6878], ["S", "4a", 0, 0.2895, 0.0418], ["S", "4a", 0, 0.3035, 0.322], ["S", "4a", 0, 0.3473, 0.6913], ["S", "4a", 0, 0.501, 0.4247]], "relaxed_in": "r²SCAN+rVV10", "before_relaxation": {"source": "a calculated one from the Alexandria database", "space_group": "Cmc2_1", "cell": {"a": 4.059, "b": 18.551, "c": 12.559}, "sites": [["Ba", "4a", 0, 0.1175, 0], ["Ba", "4a", 0, 0.1241, 0.3876], ["Cu", "4a", 0, 0.4302, 0.2768], ["Sn", "4a", 0, 0.2142, 0.6818], ["S", "4a", 0, 0.0755, 0.6954], ["S", "4a", 0, 0.2886, 0.0432], ["S", "4a", 0, 0.3009, 0.3238], ["S", "4a", 0, 0.3481, 0.6928], ["S", "4a", 0, 0.4996, 0.4246]]}}, "notes_on_the_results": {"notes": ["Through its 7 S, Ba1 shares faces with 2 Ba, edges with 4 Ba, 2 Cu and 3 Sn, and corners with 4 Ba and 2 Sn. Through its 8 S, Ba2 shares faces with 2 Ba and 1 Sn, edges with 4 Ba and 2 Sn, and corners with 4 Ba, 5 Cu and 2 Sn. Through its 4 S, Cu shares edges with 2 Ba and 2 Sn, and corners with 5 Ba and 2 Cu (Cu–S–Cu 124°). Through its 6 S, Sn shares a face with 1 Ba, edges with 5 Ba, 2 Cu and 2 Sn, and corners with 4 Ba.", "The CuS in the mixture lies 8 meV per atom below a measured form, which is in space group P6_3/mmc (COD 9009723).", "DFT often gives a metal weak moments that the real one lacks, so this one's may not be real."]}, "run_times": {"relaxation_and_ground_state": ["The learned potential PET-MAD, first guess at the structure, which DFT may not use (18 atoms): 15 s on 4 vCPUs (AMD EPYC).", "r²SCAN+rVV10 single point (18 atoms, 20 k-points, spin-polarised): 29 s on 4 vCPUs (AMD EPYC).", "r²SCAN+rVV10 single point, 14 runs: from 12 s (18 atoms, 80 k-points, light settings) to 2.4 min (36 atoms, 135 k-points, spin-polarised) on 16 vCPUs (AMD EPYC), summing to 9.9 min.", "r²SCAN+rVV10 relaxation, 3 runs (18 atoms, spin-polarised): from 74 s (80 k-points, 10 steps) to 2.0 min (270 k-points, 6 steps) on 16 vCPUs (AMD EPYC), summing to 4.7 min.", "r²SCAN+rVV10 single point with band energies (18 atoms, 270 k-points, bands at 171 k-points, spin-polarised): 2.2 min on 16 vCPUs (AMD EPYC).", "r²SCAN+rVV10 single point with density of states (18 atoms, 81 k-points, 648-point k-mesh for the density of states, spin-polarised): 74 s on 16 vCPUs (AMD EPYC).", "r²SCAN+rVV10+SOC single point with density of states (18 atoms, 81 k-points, 648-point k-mesh for the density of states): 3.5 min on 16 vCPUs (AMD EPYC).", "Together these used 5.8 vCPU-hours."]}}